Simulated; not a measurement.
{"formula": "CsInO2", "space_group": "Pna2_1", "property": "relaxed structure and formation energy", "method": {"name": "r²SCAN", "program": "dft", "known_error": "On oxides and halides in our tests, it missed measured formation enthalpies by 0.07 eV per atom and volumes by 1% on average. Its competing phases and elements may have used any of our builds. Put on one zero, their energies agreed within 0.13 meV per atom in nine of ten, but about one magnetic run in fifty ended in another state."}, "notes": ["A learned potential took the relaxation's first steps, and DFT finished it. No distortion of lower symmetry was looked for, except any that an order of spins or orbitals brings, so the crystal may be unstable against one.", "The hull is built from a list of measured and predicted phases of these elements, in the same method. Most of those were relaxed by a learned potential and then loosely by DFT, which in a few left the potential's cell as it was.", "A label such as O1 counts that element's sites, in the structure's order.", "The formation energy is relative to bcc Cs, tetragonal In and O₂ molecules.", "The gap in r²SCAN is typically 20 to 30% too narrow, by our tests."], "values": {"formation_energy_eV_per_atom": -1.67, "energy_above_hull_meV_per_atom": 9, "cohesive_energy_eV_per_atom": 3.86, "band_gap_eV": 2.54, "gap_is_direct": true, "least_direct_gap_eV": 2.54, "density_g_per_cm3": 5.42, "volume_Å3_per_atom": 21.41, "magnetic_order": "none", "dimensions_of_bonding": 3, "is_polar": true, "nearest_neighbours_Å": {"In–O": 2.05, "Cs–O": 2.98}, "neighbours": {"Cs": "6 O at 2.98 to 3.51 Å [1 more O at 3.93 Å]", "In": "4 O (2 at 2.05, 1 at 2.06 and 1 at 2.07 Å) [InO₄ tetrahedron, angles 105 to 120°]", "O1": "2 In at 2.05 and 2.07 Å (137° apart) and 3 Cs (1 at 2.98, 1 at 3.11 and 1 at 3.46 Å)", "O2": "2 In at 2.05 and 2.06 Å (137° apart) and 3 Cs (1 at 2.98, 1 at 3.06 and 1 at 3.51 Å)"}, "shortest_distances_of_other_pairs_Å": {"Cs–In": 3.74, "Cs–Cs": 3.8, "In–In": 3.83}, "lowest_mixture_of_other_formulas": [{"formula": "CsIn3O5", "space_group": "Pnma", "share_of_atoms": 0.562, "formation_energy_eV_per_atom": -1.796, "structure_is_from": "the Materials Project"}, {"formula": "Cs3InO3", "space_group": "P2_1/c", "share_of_atoms": 0.438, "formation_energy_eV_per_atom": -1.528, "structure_is_from": "the Materials Project"}], "energy_above_that_mixture_meV_per_atom": 9}, "structure": {"cell": {"a": 6.175, "b": 9.049, "c": 6.13}, "sites": [["Cs", "4a", 0.0155, 0.1237, 0], ["In", "4a", 0.0323, 0.6247, 0.014], ["O", "4a", 0.0144, 0.5663, 0.3393], ["O", "4a", 0.1544, 0.1927, 0.454]], "relaxed_in": "r²SCAN", "before_relaxation": {"source": "a calculated one from the Alexandria database", "space_group": "Pna2_1", "cell": {"a": 6.29, "b": 9.073, "c": 6.248}, "sites": [["Cs", "4a", 0.027, 0.1232, 0], ["In", "4a", 0.0346, 0.6247, 0.0138], ["O", "4a", 0.0147, 0.5673, 0.3381], ["O", "4a", 0.1519, 0.1906, 0.4531]]}}, "notes_on_the_results": {"notes": ["Through its 4 O, In shares corners with 4 In (In–O–In 137°). That count leaves out Cs.", "Another structure of this formula, one from OQMD in space group I-42d, lies 7 meV per atom below the crystal. That structure has a formation energy of −1.677 eV per atom and 21.0 Å³ per atom, and is listed with 8 atoms in its primitive cell. On its own mesh of k-points, that structure's gap is 2.5 eV in r²SCAN.", "No moments survive from a start with parallel spins.", "The band gap is direct, at Γ."]}, "run_times": {"relaxation_and_ground_state": ["The learned potential PET-MAD, first guess at the structure, which DFT may not use (16 atoms): 13 s on 4 vCPUs (AMD EPYC).", "r²SCAN single point, 2 runs (16 atoms): 26 s (36 k-points, spin-polarised) and 43 s (120 k-points) on 4 vCPUs (Intel Xeon).", "r²SCAN relaxation (16 atoms, 36 k-points, 5 steps): 24 s on 4 vCPUs (Intel Xeon).", "r²SCAN single point with band energies (16 atoms, 36 k-points, bands at 66 k-points): 13 s on 16 vCPUs (Intel Xeon).", "r²SCAN single point with band energies (16 atoms, 36 k-points, bands at 5 k-points): 19 s on 4 vCPUs (Intel Xeon).", "Together these used 12 vCPU-minutes."]}}